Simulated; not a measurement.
{"material": "amorphous SiO₂/largely crystalline HfO₂ with an oxide layer of 50% Bi and 50% Zr", "family": "dipole layers between amorphous silica and largely crystalline hafnia", "design": {"dopant": "Bi", "codopant": "Zr", "share": 50}, "added_cations_1e14_per_cm2": {"Bi": 3.63, "Zr": 3.63}, "method": "Learned potentials made this structure. NEP89 quenched the two films, and PET-MAD relaxed them, and then, with every mass set to 25 u, melted the middle of the stack at 5000 K, held it at 3200 K for 4.5 ps, cooled it to 1400 K in 9 ps and then to 100 K, and relaxed it. r²SCAN at 500 eV (PAW, Γ point, dipole correction) then relaxed it for up to 12 steps, towards 0.12 eV/Å. Atoms tagged 0 stayed where the potentials put them, and those tagged 2 moved as one body. The undoped stacks' and crystalline oxides' values were calculated beforehand in the DFT code, with the same PAW files. A threshold shift is the vacuum step of a blank, which is the same stack with a layer of HfO₂, less this stack's.", "check_against_measurements": "This method missed its check: for six elements, differences between mean shifts were 0.32 V off, where 0.25 was allowed and predicting no change gives 0.44. That supports a large change's direction, and not its size. The other quantities are unchecked. No measured shift was compared for Bi. No measured shift was compared for Zr.", "limits": "There is no silicon channel, gate metal or fixed charge, and the layer was put at the interface by hand. The potentials have no explicit long-range electrostatics. PET-MAD's energies favour large dipoles more than r²SCAN's do, so it probably exaggerates differences between layers. The slab's free faces can set its gap. The melt's height is fixed by an assumed volume for each oxide, which the added thickness mostly repeats.", "note": "This is one small glass. Its step scatters from glass to glass by 0.6 to 1.2 V, depending on the layer, so only the mean of many is a prediction. A state's shares are as the DFT code divides it among the atoms, and another division would give other shares.", "zero_of_the_shifts": "The blank only adds HfO₂ to HfO₂, which should shift nothing, yet its vacuum step lies 0.26 ± 0.05 V from that of the stack with no layer, for an unknown cause. So the zero of these shifts is unsure by about that much, and those from the blank were mostly more negative than the measured ones.", "threshold_shift_of_all_cells_V": {"mean": -0.333, "standard_error": 0.068, "cells": 127, "mean_from_the_stack_with_no_layer": -0.069}, "r2SCAN": {"vacuum_step_hafnia_less_silica_eV": -0.721, "slab_gap_eV": 3.773, "highest_filled_state_shares": {"O": 0.95, "Si": 0.0, "Hf": 0.05, "Bi": 0.0, "Zr": 0.0}, "lowest_empty_state_shares": {"O": 0.44, "Si": 0.04, "Hf": 0.03, "Bi": 0.46, "Zr": 0.04}, "threshold_shift_V": -0.896, "largest_force_left_eV_per_angstrom": 0.378, "dopants": {"Bi": {"effective_coordination_number": 4.15, "oxygen_bond_angstrom": 2.25, "share_of_its_oxygens_on_Si": 0.29, "share_of_its_oxygens_on_Hf": 0.59}, "Zr": {"effective_coordination_number": 4.69, "oxygen_bond_angstrom": 2.06, "share_of_its_oxygens_on_Si": 0.29, "share_of_its_oxygens_on_Hf": 0.59}}, "Si_O_Si_bridges": 44, "oxygens_on_one_Si": 8, "O_O_bonds": 0}, "structure_from_the_learned_potentials": {"cell_angstrom": [10.5, 10.5, 29.0], "elements": "O O O O Si O Si O O O O O Si O O Si Si Si O Si Si O O O Si O Si O O Si O O O Si O O O O O Si Si O O Si O O O O O Si Si O O O O O O Si Si O Si O O O Si Si O O Si O O Si O O Hf Hf O O O O O O O O O Hf Hf O Hf O Hf Hf Hf Hf O O Hf O Hf O O O O O O O O Hf Hf O Hf Hf Hf O O O Hf O O O O O O Hf O Hf O O O O O O Hf Hf O O O Hf O O O O Hf Hf Bi O O O O O O O O Zr O O Bi Zr O Bi Bi Zr O O O Zr", "tags": "1011000011011110101110010000111011011111000100010111010000001110010100101121121211222112121112222122121112122222112222212112111112122121111222121111111111111111111111", "positions_angstrom": [[4.787, 7.698, 10.233], [8.443, 6.073, 7.595], [3.198, 5.909, 13.18], [4.867, 10.186, 11.315], [9.724, 2.888, 8.076], [2.887, 0.908, 7.781], [4.263, 3.494, 6.748], [10.034, 6.24, 5.585], [0.82, 9.094, 9.885], [3.318, 1.355, 12.973], [4.219, 4.968, 6.082], [9.869, 6.429, 10.199], [3.574, 1.796, 8.988], [5.13, 5.138, 9.774], [9.154, 6.379, 12.93], [7.697, 0.242, 5.606], [2.176, 1.484, 11.861], [8.454, 5.959, 5.962], [7.206, 0.831, 10.996], [10.075, 2.963, 12.553], [2.262, 6.449, 11.956], [3.634, 6.554, 7.943], [2.22, 6.694, 5.779], [1.377, 0.081, 11.904], [1.938, 1.7, 6.694], [7.77, 4.581, 5.371], [6.352, 8.117, 5.865], [4.83, 7.526, 5.721], [7.647, 5.495, 9.836], [5.878, 0.352, 10.244], [6.96, 3.221, 10.615], [3.028, 2.708, 5.992], [8.908, 8.859, 8.808], [9.024, 5.617, 9.035], [8.655, 2.882, 6.889], [9.051, 2.043, 9.331], [6.731, 8.374, 12.013], [0.955, 5.539, 12.115], [2.71, 1.806, 10.346], [8.152, 2.126, 10.691], [7.491, 9.409, 8.249], [9.236, 10.458, 5.162], [0.541, 7.594, 7.68], [0.757, 9.151, 11.514], [6.641, 9.567, 5.133], [3.904, 3.24, 8.341], [10.012, 4.357, 8.711], [6.462, 9.624, 9.431], [6.643, 8.289, 7.448], [4.104, 6.373, 9.523], [6.472, 4.78, 10.644], [1.751, 7.995, 12.09], [7.672, 0.173, 7.24], [9.777, 9.007, 12.117], [0.144, 10.117, 7.447], [0.609, 8.67, 5.278], [5.844, 3.1, 6.577], [0.024, 8.908, 8.528], [0.727, 7.261, 6.079], [7.322, 1.73, 5.054], [9.92, 5.719, 11.681], [9.472, 4.151, 11.595], [2.803, 6.161, 10.457], [1.306, 0.767, 5.522], [0.179, 10.134, 5.817], [5.18, 8.588, 11.51], [0.671, 2.4, 7.495], [6.321, 5.235, 12.164], [3.73, 6.478, 6.346], [7.495, 7.1, 5.32], [5.087, 1.321, 9.292], [7.357, 3.101, 5.96], [5.156, 3.759, 17.918], [7.768, 8.015, 14.545], [7.402, 7.152, 23.518], [10.342, 3.61, 15.951], [5.071, 8.907, 15.572], [8.55, 1.902, 23.946], [4.946, 5.285, 20.294], [8.876, 3.654, 22.133], [4.782, 2.006, 20.302], [5.386, 7.292, 17.943], [3.299, 5.399, 23.944], [0.902, 3.65, 21.94], [0.863, 8.902, 23.899], [8.142, 0.942, 17.504], [6.848, 8.424, 16.516], [8.551, 8.9, 23.946], [6.088, 3.574, 19.714], [6.15, 3.654, 21.934], [9.975, 8.796, 17.424], [0.565, 0.247, 19.768], [9.087, 5.64, 18.327], [7.402, 3.652, 23.52], [3.305, 8.906, 23.942], [6.109, 8.904, 23.887], [4.741, 8.904, 22.413], [6.537, 6.325, 15.867], [9.993, 8.903, 22.424], [3.304, 1.903, 23.942], [0.259, 7.017, 18.141], [3.621, 3.652, 22.125], [5.759, 0.759, 14.261], [0.008, 8.156, 15.599], [2.864, 0.103, 15.565], [3.626, 7.153, 22.133], [10.095, 5.422, 20.228], [4.741, 1.904, 22.413], [7.405, 0.151, 23.519], [0.86, 1.904, 23.901], [9.993, 1.904, 22.425], [2.155, 3.651, 23.523], [5.476, 0.333, 19.447], [9.028, 5.215, 16.257], [8.874, 7.156, 22.128], [6.105, 5.403, 23.89], [2.155, 7.152, 23.524], [6.152, 7.151, 21.932], [0.904, 7.155, 21.939], [2.94, 7.763, 19.304], [3.625, 0.155, 22.126], [9.402, 10.427, 18.707], [5.124, 9.043, 20.323], [2.159, 0.152, 23.525], [4.736, 4.182, 15.214], [1.217, 6.919, 19.879], [3.936, 0.18, 18.143], [6.558, 10.09, 17.827], [10.181, 1.956, 20.366], [0.857, 5.407, 23.891], [1.237, 9.936, 17.822], [8.547, 5.405, 23.943], [4.738, 5.402, 22.415], [0.888, 3.638, 19.758], [6.109, 1.905, 23.886], [0.177, 8.814, 20.276], [7.022, 1.783, 19.062], [5.118, 5.446, 16.883], [0.752, 5.329, 14.993], [8.878, 0.152, 22.134], [0.903, 0.152, 21.944], [6.152, 0.152, 21.933], [4.743, 7.186, 19.792], [9.989, 5.406, 22.419], [5.409, 2.178, 15.972], [7.452, 2.324, 16.212], [1.921, 3.143, 15.914], [9.789, 3.145, 14.104], [2.149, 5.133, 19.747], [4.345, 8.412, 12.9], [3.322, 6.081, 16.307], [7.468, 4.843, 19.028], [10.31, 1.631, 16.64], [1.784, 1.308, 16.943], [8.467, 9.79, 16.305], [10.362, 4.003, 18.042], [8.099, 9.706, 13.143], [4.151, 10.268, 13.963], [8.322, 7.526, 17.703], [5.959, 6.679, 13.678], [3.341, 8.907, 17.067], [9.587, 6.616, 14.882], [9.135, 1.781, 11.956], [1.746, 1.902, 18.882], [1.142, 2.67, 12.27], [2.736, 4.884, 14.892]]}, "structure_after_r2SCAN": {"cell_angstrom": [10.5, 10.5, 29.0], "elements": "O O O O Si O Si O O O O O Si O O Si Si Si O Si Si O O O Si O Si O O Si O O O Si O O O O O Si Si O O Si O O O O O Si Si O O O O O O Si Si O Si O O O Si Si O O Si O O Si O O Hf Hf O O O O O O O O O Hf Hf O Hf O Hf Hf Hf Hf O O Hf O Hf O O O O O O O O Hf Hf O Hf Hf Hf O O O Hf O O O O O O Hf O Hf O O O O O O Hf Hf O O O Hf O O O O Hf Hf Bi O O O O O O O O Zr O O Bi Zr O Bi Bi Zr O O O Zr", "tags": "1011000011011110101110010000111011011111000100010111010000001110010100101121121211222112121112222122121112122222112222212112111112122121111222121111111111111111111111", "positions_angstrom": [[4.906, 7.603, 10.278], [8.443, 6.073, 7.595], [3.336, 5.937, 13.076], [5.0, 10.062, 11.386], [9.724, 2.888, 8.076], [2.887, 0.908, 7.781], [4.263, 3.494, 6.748], [10.034, 6.24, 5.585], [0.845, 9.135, 9.866], [3.52, 1.337, 12.836], [4.219, 4.968, 6.082], [9.987, 6.539, 10.074], [3.555, 1.805, 8.989], [5.254, 5.144, 9.521], [8.928, 6.285, 12.787], [7.697, 0.242, 5.606], [2.283, 1.542, 11.862], [8.454, 5.959, 5.962], [7.213, 0.943, 11.004], [10.221, 3.122, 12.469], [2.428, 6.586, 11.928], [3.634, 6.554, 7.943], [2.22, 6.694, 5.779], [1.389, 0.193, 11.862], [1.938, 1.7, 6.694], [7.77, 4.581, 5.371], [6.352, 8.117, 5.865], [4.83, 7.526, 5.721], [7.762, 5.657, 9.952], [5.898, 0.363, 10.302], [7.185, 3.275, 10.164], [3.028, 2.708, 5.992], [8.907, 8.854, 8.809], [9.073, 5.661, 9.02], [8.655, 2.882, 6.889], [9.197, 1.907, 9.281], [7.074, 8.367, 11.801], [0.874, 6.171, 12.296], [2.658, 1.892, 10.309], [8.244, 2.133, 10.579], [7.491, 9.409, 8.249], [9.236, 10.458, 5.162], [0.541, 7.594, 7.68], [1.016, 9.194, 11.49], [6.641, 9.567, 5.133], [3.904, 3.24, 8.341], [10.012, 4.357, 8.711], [6.494, 9.677, 9.438], [6.643, 8.289, 7.448], [4.166, 6.345, 9.493], [6.536, 4.742, 10.447], [2.262, 8.224, 11.903], [7.672, 0.173, 7.24], [10.186, 8.768, 12.297], [0.144, 10.117, 7.447], [0.609, 8.67, 5.278], [5.844, 3.1, 6.577], [0.024, 8.908, 8.528], [0.727, 7.261, 6.079], [7.322, 1.73, 5.054], [9.936, 5.896, 11.573], [9.857, 4.287, 11.397], [2.861, 6.087, 10.444], [1.306, 0.767, 5.522], [0.179, 10.134, 5.817], [5.453, 8.468, 11.528], [0.671, 2.4, 7.495], [6.185, 4.919, 11.974], [3.73, 6.478, 6.346], [7.495, 7.1, 5.32], [5.026, 1.288, 9.383], [7.357, 3.101, 5.96], [5.397, 3.702, 17.678], [8.177, 8.187, 14.42], [7.712, 7.337, 23.253], [10.722, 3.853, 15.752], [5.418, 9.16, 15.495], [8.86, 2.087, 23.681], [5.263, 5.45, 20.006], [9.186, 3.838, 21.868], [5.102, 2.19, 20.04], [5.753, 7.503, 17.765], [3.61, 5.583, 23.679], [1.212, 3.834, 21.675], [1.173, 9.086, 23.634], [8.483, 1.153, 17.278], [7.193, 8.598, 16.329], [8.861, 9.085, 23.681], [6.384, 3.711, 19.439], [6.46, 3.839, 21.668], [10.301, 8.995, 17.209], [0.895, 0.444, 19.521], [9.328, 5.892, 18.031], [7.712, 3.837, 23.255], [3.616, 9.09, 23.678], [6.419, 9.088, 23.622], [5.052, 9.089, 22.148], [6.922, 6.532, 15.715], [10.303, 9.087, 22.159], [3.615, 2.087, 23.677], [0.572, 7.183, 17.858], [3.931, 3.837, 21.86], [6.116, 0.817, 13.957], [0.408, 8.37, 15.381], [3.196, 0.223, 15.366], [3.936, 7.338, 21.868], [10.298, 5.617, 19.936], [5.051, 2.089, 22.148], [7.715, 0.336, 23.254], [1.171, 2.088, 23.636], [10.303, 2.088, 22.16], [2.465, 3.836, 23.258], [5.812, 0.507, 19.209], [9.464, 5.605, 15.935], [9.184, 7.34, 21.863], [6.415, 5.588, 23.625], [2.465, 7.337, 23.259], [6.462, 7.336, 21.666], [1.214, 7.34, 21.674], [3.244, 7.92, 19.088], [3.935, 0.34, 21.861], [9.743, 10.65, 18.462], [5.425, 9.237, 20.072], [2.47, 0.336, 23.26], [5.283, 4.374, 15.049], [1.502, 7.1, 19.608], [4.242, 0.328, 17.955], [6.91, 10.333, 17.607], [10.479, 2.139, 20.109], [1.167, 5.591, 23.626], [1.559, 10.118, 17.604], [8.857, 5.59, 23.678], [5.049, 5.586, 22.15], [1.128, 3.812, 19.486], [6.419, 2.09, 23.622], [0.472, 8.995, 19.989], [7.404, 1.998, 18.868], [5.679, 5.551, 16.853], [1.249, 5.49, 14.904], [9.188, 0.337, 21.868], [1.214, 0.336, 21.679], [6.463, 0.336, 21.668], [5.058, 7.374, 19.579], [10.299, 5.59, 22.154], [5.738, 2.333, 15.722], [7.755, 2.543, 16.001], [2.306, 3.294, 15.721], [9.888, 3.509, 13.974], [2.382, 5.297, 19.512], [4.85, 8.243, 13.016], [3.843, 6.137, 16.314], [7.504, 5.138, 18.362], [10.66, 1.842, 16.351], [2.128, 1.451, 16.695], [8.818, 9.995, 16.081], [10.532, 4.175, 17.791], [8.387, 9.731, 13.004], [4.539, 10.273, 13.794], [8.623, 7.815, 17.634], [6.737, 6.483, 13.455], [3.672, 9.053, 16.869], [10.215, 6.815, 14.5], [9.195, 1.989, 11.898], [2.032, 2.113, 18.623], [1.287, 2.727, 12.36], [3.234, 5.003, 14.873]]}, "run_times": ["melt and quench of 2 cells with the learned potential PET-MAD, 64 runs (166 atoms): 2,964 to 5,564 s each on 4 vCPUs (AMD EPYC).", "r²SCAN relaxation, 128 runs (166 atoms): 110 to 725 s each on 16 vCPUs (AMD EPYC, Intel Xeon).", "HSE06 single point, 4 runs (166 atoms): 494 to 808 s each on 16 vCPUs (AMD EPYC, Intel Xeon)."]}